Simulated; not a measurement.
{"what": "Modifying a surface, as before an etch: added HF, on bare amorphous InGaZnO₄", "coverage": "14 HF molecules in the cell, which is 12.0 per nm²", "series": "The coverage changes, through 1, 2, 4, 7, 9 and 14 in the cell.", "method": "Plane-wave PAW DFT in our DFT code, with a smooth cutoff centred on 570 eV, a Γ-centred 2×2 mesh, a dipole correction, and Gaussian smearing of 0.02 eV, extrapolated to zero. Slabs and gases were relaxed in r²SCAN+rVV10. RPBE, rev-vdW-DF2 and HSE06 are single points on the r²SCAN+rVV10 structures and lattice, and of those only rev-vdW-DF2 has dispersion. The cell keeps the untreated lattice, so a modified layer can be strained. Energies have no zero-point, thermal or spin–orbit terms, and none is a barrier. Each slab's energy had a search for lower electronic states, spin-polarised ones included (a lighter one in HSE06). Each gas is the lowest of a few shapes, in each functional's own lowest spin, which needn't be the measured ground state.", "starting_surface": "Ga₁₂In₁₂Zn₁₂H₆O₅₁, over 116.4 Å². The slab was cut from a glass that the learned potential PET-MAD-S 1.6 quenched from the melt, and that r²SCAN+rVV10 relaxed to zero stress. Its lower part is held, and carries three split water molecules. That potential placed the water, and annealed the slab, and r²SCAN+rVV10 then chose among several forms. This is one patch of 1.2 nm² of one glass, whose sites differ from each other and from other patches'.", "search": "Basin hopping with short anneals, on the learned potentials PET-MAD-XS and PET-MAD-S (1.6), which have no spin, tried 11,143 structures, with the added atoms on the surface, in its bonds and beneath it. From the lowest, 200 more were tried on another learned potential. The lowest structures at a neighbouring coverage (after a further search) and with other added elements were also tried here, first on a learned potential. The surface's own atoms could move, but none was added or lost. A structure didn't count if a molecule had come off (but for a hydride that hydrogen bonds hold), if two like added atoms had bonded, if one lay among the held atoms, or if it stood over 6 Å above the starting top. DFT calculated 20 of them and relaxed 14, with PET-MAD-S choosing the optimiser's steps. The lowest in this cell needn't be the real surface's form, nor one that it can reach.", "known_errors": "This surface's values haven't been checked against measurements. On elemental metals, r²SCAN+rVV10 overbound 14 measured adatoms by a mean 12% of their bonds (0.41 eV), and RPBE erred by 5%. Against nine measured enthalpies of reactions among main-group gases, the bare electronic energies were off by a mean 2% (0.16 eV) in r²SCAN+rVV10, 8% in RPBE, 5% in rev-vdW-DF2 and 2% in HSE06. Against four of tungsten's fluorides, which also lack spin–orbit coupling, r²SCAN+rVV10 overbound by a mean 7% (0.9 eV). Removal energies haven't been checked against measurements, and aren't etch rates. They can jump by several eV between coverages, with how well the hole heals. Of about 1,600 whose remaining atoms another calculation also reached, a fifth were over 10% lower with the rest in its lowest known form. RPBE's removal energies can be far below the others'. In one test each on Si, TiN and HfO₂, relaxing the slabs in RPBE at its own volume raised them by 1, 5 and 19% (up to 0.65 eV), which closed under a fifth of that difference. A second search, twice as hard and from another seed, ended over 0.05 eV a cell above or below the first in 3 of 78 plain overlayers, and in 33 of 76 rebuilt layers. Those 33 differed by a median 3% of the mean reaction energy (0.04 eV), and four by over 10%. On the same structures and one k-point, VASP differed from our DFT code by a mean 0.7% in both 173 reaction energies (0.01 eV) and 100 removal energies (0.03 eV). Lower structures can still have been missed. A rebuilt layer's shift of levels depends on the structure that its search ended in, which all the methods share. In 76 such layers a second search moved it by a mean 22% (0.24 eV) in r²SCAN+rVV10, and by up to 2 eV, with a change of sign. It moved 78 plain overlayers' shifts by a mean 4%, and seven of those by 0.05 to 0.5 eV.", "lowest_structure_in_r²SCAN+rVV10": "Back bonds broken in the cell: 11. Added atoms that lie beneath a neighbour, other than H on N, O or a halogen: 5. Atoms other than H, N, O, S and halogens that lie over 1.2 Å from the starting places that they best match: 1 Ga (up to 1.4 Å), 1 In (up to 2.9 Å) and 1 Zn (up to 1.2 Å). Still whole: 0 of the 14 HF. New bonds among the surface's own atoms: 1 In–O and 1 Zn–O. Formed, and still on the surface: 3 H₂O (2 bonded to an atom of the surface).", "reaction_energies_eV (negative is downhill)": [{"reaction": "HF(g) → HF(surface, split or whole)", "mean_from_the_starting_surface": {"r²SCAN+rVV10": -1.49, "RPBE": -0.84, "rev-vdW-DF2": -1.24, "HSE06": -1.19}, "methods_on_its_sign": "they agree", "mean_from_9_to_14_in_the_cell": {"r²SCAN+rVV10": -1.09, "RPBE": -0.62, "rev-vdW-DF2": -0.92, "HSE06": -0.87}}], "taking_off_an_atom": {"about": "The energy to take one atom of the surface into the gas, alone or with ligands from within 5 Å. PET-MAD-S ranked up to 12 unlike atoms that have enough within that reach, mostly with only their own and the nearest others, and DFT relaxed what the easiest of those left behind. That had no further search, so each value is an upper bound on its reaction's energy in this cell. A lone atom was taken from a modified site. Bonds and moves are net changes, since a like atom can drop into the hole. Only these products were tried.", "from_this_surface": [{"leaves_as": "InF₃(g)", "its_unpaired_electrons_in_r²SCAN+rVV10": 0, "energy_eV": {"r²SCAN+rVV10": 4.93, "RPBE": 2.51, "rev-vdW-DF2": 3.96, "HSE06": 3.84}, "methods_on_the_sign": "they agree", "bonds_cut": {"In–O": 3, "Zn–F": 2, "Ga–F": 1}, "net_bonds_gained_by_the_rest": {"Zn–O": 1, "Zn–F": 1}, "its_ligands": "It had 3 of its 3 ligands already.", "atoms_tried": 1, "largest_move_of_the_rest_Å": 2.11}, {"leaves_as": "GaF₃(g)", "its_unpaired_electrons_in_r²SCAN+rVV10": 0, "energy_eV": {"r²SCAN+rVV10": 4.12, "RPBE": 1.81, "rev-vdW-DF2": 3.34, "HSE06": 3.04}, "methods_on_the_sign": "they agree", "bonds_cut": {"Ga–O": 3, "In–F": 1, "Zn–F": 1}, "net_bonds_gained_by_the_rest": {"In–F": 1, "Zn–O": 1, "Zn–F": -1}, "its_ligands": "It had 3 of its 3 ligands already.", "atoms_tried": 4, "largest_move_of_the_rest_Å": 2.58}, {"leaves_as": "ZnF₂(g)", "its_unpaired_electrons_in_r²SCAN+rVV10": 0, "energy_eV": {"r²SCAN+rVV10": 3.66, "RPBE": 1.24, "rev-vdW-DF2": 2.85, "HSE06": 2.63}, "methods_on_the_sign": "they agree", "bonds_cut": {"Zn–O": 2, "Zn–F": 1, "Ga–F": 1}, "net_bonds_gained_by_the_rest": {"Zn–F": -2}, "its_ligands": "It had 2 of its 2 ligands, but by the net change it left 1 of those behind, and took 1 from other atoms.", "atoms_tried": 3, "largest_move_of_the_rest_Å": 1.06}, {"leaves_as": "H₂O(g)", "its_unpaired_electrons_in_r²SCAN+rVV10": 0, "energy_eV": {"r²SCAN+rVV10": 1.16, "RPBE": 0.47, "rev-vdW-DF2": 1.01, "HSE06": 0.85}, "methods_on_the_sign": "they agree", "its_ligands": "It had 2 of its 2 ligands already.", "atoms_tried": 11, "largest_move_of_the_rest_Å": 1.05}]}, "the_modified_layer": {"about": "All in r²SCAN+rVV10, as means over each group. For the surface's own atoms, two numbers are the values before and after the modification. Bonds are judged by distance. A back bond joins two of the starting surface's atoms, other than H and terminal groups, and counts as broken once it's 25% longer or another atom has gone into it. ICOHP (more negative for a stronger covalent bond, and not a bond energy) and the bond order ICOBI come from our DFT code's own, still provisional projection, and compare only between bonds of the same elements. Bader's charges are left out where their basins are in doubt. Löwdin's depend on the projection, and show only trends.", "added_atoms": [{"atoms": "3 F, bonded to 1 Ga", "height_over_those_Å": 1.51, "Bader_charge_e": -0.77, "Löwdin_charge_e": -0.53, "F–Ga": {"length_Å": 1.827, "range_Å": [1.76, 1.89], "ICOHP_eV": -6.18, "ICOBI": 0.55}}, {"atoms": "2 F, bonded to 1 Ga, 1 In and 1 Zn, with at least one of those over 0.6 Å above it", "height_over_those_Å": -0.04, "Bader_charge_e": -0.79, "Löwdin_charge_e": -0.53, "F–Zn": {"length_Å": 2.166, "range_Å": [2.08, 2.25], "ICOHP_eV": -0.8, "ICOBI": 0.09}, "F–In": {"length_Å": 2.345, "range_Å": [2.25, 2.44], "ICOHP_eV": -2.06, "ICOBI": 0.19}, "F–Ga": {"length_Å": 1.994, "range_Å": [1.95, 2.04], "ICOHP_eV": -3.91, "ICOBI": 0.33}}, {"atoms": "2 F, bonded to 1 Ga and 1 In, with at least one of those over 0.6 Å above it", "height_over_those_Å": -0.19, "Bader_charge_e": -0.79, "Löwdin_charge_e": -0.49, "F–In": {"length_Å": 2.206, "range_Å": [2.17, 2.25], "ICOHP_eV": -2.93, "ICOBI": 0.28}, "F–Ga": {"length_Å": 1.973, "range_Å": [1.93, 2.02], "ICOHP_eV": -4.08, "ICOBI": 0.34}}, {"atoms": "1 F, bonded to 1 Zn", "height_over_those_Å": 1.11, "Bader_charge_e": -0.78, "Löwdin_charge_e": -0.67, "F–Zn": {"length_Å": 1.898, "ICOHP_eV": -1.88, "ICOBI": 0.22}}, {"atoms": "1 F, bonded to 1 In", "height_over_those_Å": 1.63, "Bader_charge_e": -0.76, "Löwdin_charge_e": -0.57, "F–In": {"length_Å": 1.989, "ICOHP_eV": -5.14, "ICOBI": 0.53}}, {"atoms": "1 F, bonded to 2 Ga", "height_over_those_Å": 0.15, "Bader_charge_e": -0.79, "Löwdin_charge_e": -0.45, "F–Ga": {"length_Å": 1.957, "range_Å": [1.86, 2.05], "ICOHP_eV": -4.31, "ICOBI": 0.36}}, {"atoms": "1 F, bonded to 1 In and 2 Zn, with at least one of those over 0.6 Å above it", "height_over_those_Å": 0.06, "Bader_charge_e": -0.77, "Löwdin_charge_e": -0.61, "F–Zn": {"length_Å": 2.09, "range_Å": [1.97, 2.21], "ICOHP_eV": -0.99, "ICOBI": 0.11}, "F–In": {"length_Å": 2.126, "ICOHP_eV": -3.67, "ICOBI": 0.32}}, {"atoms": "1 F, bonded to 2 Zn", "height_over_those_Å": 0.81, "Bader_charge_e": -0.77, "Löwdin_charge_e": -0.73, "F–Zn": {"length_Å": 1.991, "range_Å": [1.96, 2.02], "ICOHP_eV": -1.42, "ICOBI": 0.16}}, {"atoms": "1 F, bonded to 1 In and 1 Zn", "height_over_those_Å": 0.78, "Bader_charge_e": -0.76, "Löwdin_charge_e": -0.6, "F–In": {"length_Å": 2.042, "ICOHP_eV": -4.42, "ICOBI": 0.43}, "F–Zn": {"length_Å": 2.103, "ICOHP_eV": -0.98, "ICOBI": 0.11}}, {"atoms": "1 F, bonded to 1 Ga and 1 Zn", "height_over_those_Å": 0.8, "Bader_charge_e": -0.76, "Löwdin_charge_e": -0.57, "F–Zn": {"length_Å": 1.975, "ICOHP_eV": -1.46, "ICOBI": 0.17}, "F–Ga": {"length_Å": 1.902, "ICOHP_eV": -5.14, "ICOBI": 0.42}}, {"atoms": "14 H, bonded to 1 O", "height_over_those_Å": 0.22, "Bader_charge_e": 0.64, "Löwdin_charge_e": 0.41, "H–O": {"length_Å": 0.983, "ICOHP_eV": -9.19, "ICOBI": 0.73}}], "lowest_and_highest_added_atom_over_the_starting_top_Å": [-4.71, 1.91], "mean_distance_to_the_nearest_like_added_atom_Å": {"H": 2.3, "F": 2.73}, "the_surface's_atoms": [{"atoms": "1 Ga, bonded to 1 F of the added atoms", "rise_Å": -0.45, "Bader_charge_e": [1.89, 2.02], "change_of_Löwdin_charge_e": 0.04, "back_bonds_an_atom": {"before": 4.0, "kept": 4.0}, "kept_back_bonds": {"to": "O", "length_Å": [1.865, 1.908], "ICOHP_eV": [-5.91, -5.48], "ICOBI": [0.652, 0.558]}}, {"atoms": "3 Ga, bonded to 2 F of the added atoms", "rise_Å": 0.23, "Bader_charge_e": [1.94, 2.06], "change_of_Löwdin_charge_e": 0.07, "back_bonds_an_atom": {"before": 4.0, "kept": 3.0, "broken": 1.0}, "kept_back_bonds": {"to": "O", "length_Å": [1.855, 1.898], "ICOHP_eV": [-5.99, -5.44], "ICOBI": [0.633, 0.551]}}, {"atoms": "1 Ga, bonded to 3 F of the added atoms", "rise_Å": -0.08, "Bader_charge_e": [1.89, 2.11], "change_of_Löwdin_charge_e": 0.1, "back_bonds_an_atom": {"before": 4.0, "kept": 3.0, "broken": 1.0}, "kept_back_bonds": {"to": "O", "length_Å": [1.881, 1.959], "ICOHP_eV": [-5.54, -4.73], "ICOBI": [0.596, 0.464]}}, {"atoms": "1 In, bonded to 1 F of the added atoms", "rise_Å": 0.13, "Bader_charge_e": [1.94, 2.04], "change_of_Löwdin_charge_e": 0.06, "back_bonds_an_atom": {"before": 5.0, "kept": 5.0}, "kept_back_bonds": {"to": "O", "length_Å": [2.156, 2.186], "ICOHP_eV": [-3.83, -3.49], "ICOBI": [0.467, 0.404]}}, {"atoms": "2 In, bonded to 3 F of the added atoms", "rise_Å": 0.66, "Bader_charge_e": [1.88, 2.1], "change_of_Löwdin_charge_e": 0.15, "back_bonds_an_atom": {"before": 4.5, "kept": 2.5, "broken": 2.0, "new": {"O": 0.5}}, "kept_back_bonds": {"to": "O", "length_Å": [2.086, 2.122], "ICOHP_eV": [-4.45, -3.87], "ICOBI": [0.577, 0.45]}}, {"atoms": "8 O, bonded to 1 H of the added atoms", "rise_Å": 0.03, "Bader_charge_e": [-1.26, -1.28], "change_of_Löwdin_charge_e": 0.13, "back_bonds_an_atom": {"before": 2.9, "kept": 2.5, "broken": 0.4}, "kept_back_bonds": {"to": "Ga, In, Zn", "length_Å": [1.942, 2.057], "ICOHP_eV": [-4.61, -3.47], "ICOBI": [0.543, 0.375]}}, {"atoms": "1 O, bonded to 2 H of the added atoms", "rise_Å": 1.2, "Bader_charge_e": [-1.22, -1.22], "change_of_Löwdin_charge_e": 0.13, "back_bonds_an_atom": {"before": 2.0, "kept": 0.0, "broken": 2.0, "new": {"In": 1.0}}}, {"atoms": "2 lifted O, bonded to 2 H of the added atoms", "rise_Å": 2.8, "Bader_charge_e": [-1.27, -1.24], "change_of_Löwdin_charge_e": 0.18, "back_bonds_an_atom": {"before": 3.0, "kept": 0.5, "broken": 2.5}, "kept_back_bonds": {"to": "Zn", "length_Å": [1.866, 1.979], "ICOHP_eV": [-2.26, -1.95], "ICOBI": [0.307, 0.236]}}, {"atoms": "1 Zn, bonded to 1 F of the added atoms", "rise_Å": 0.23, "Bader_charge_e": [1.33, 1.39], "change_of_Löwdin_charge_e": 0.04, "back_bonds_an_atom": {"before": 3.0, "kept": 3.0}, "kept_back_bonds": {"to": "O", "length_Å": [1.926, 1.951], "ICOHP_eV": [-2.14, -1.9], "ICOBI": [0.274, 0.237]}}, {"atoms": "2 Zn, bonded to 2 F of the added atoms", "rise_Å": 0.19, "Bader_charge_e": [1.28, 1.43], "change_of_Löwdin_charge_e": 0.07, "back_bonds_an_atom": {"before": 3.5, "kept": 2.5, "broken": 1.0, "new": {"O": 0.5}}, "kept_back_bonds": {"to": "O", "length_Å": [1.921, 2.055], "ICOHP_eV": [-2.16, -1.46], "ICOBI": [0.287, 0.181]}}, {"atoms": "1 Zn, bonded to 4 F of the added atoms", "rise_Å": 0.95, "Bader_charge_e": [1.28, 1.49], "change_of_Löwdin_charge_e": 0.06, "back_bonds_an_atom": {"before": 3.0, "kept": 2.0, "broken": 1.0}, "kept_back_bonds": {"to": "O", "length_Å": [1.903, 2.114], "ICOHP_eV": [-2.1, -1.42], "ICOBI": [0.292, 0.18]}}], "broken_back_bonds_in_the_cell": 11, "held_by_hydrogen_bonds_alone": {"H₂O": 1}}, "levels_eV": {"about": "The edges are the highest filled and lowest empty levels on the mesh, from the vacuum over the top face. The whole slab's are often states of its untreated back, so the upper half's take only levels with a third or more of their weight above about the starting slab's middle, and can jump by 1 eV or more as a level crosses that share. They are a thin slab's, which may be surface states, and aren't the bulk's ionisation energy or electron affinity.", "edges": {"r²SCAN+rVV10": {"before": {"whole_slab": [-7.22, -5.3], "upper_half": [-7.22, -5.3]}, "after": {"whole_slab": [-8.36, -6.03], "upper_half": [-8.36, -4.62]}}, "HSE06": {"before": {"whole_slab": [-8.01, -4.99], "upper_half": [-8.01, -4.99]}, "after": {"whole_slab": [-9.29, -5.82], "upper_half": [-9.29, -4.42]}}}, "rise_of_the_vacuum_level_over_the_held_atoms'_potential": {"r²SCAN+rVV10": 0.92, "RPBE": 0.92, "rev-vdW-DF2": 0.86, "HSE06": 1.01}}, "other_structures": {"others_that_r²SCAN+rVV10_relaxed_to_within_0.01_to_0.2_eV_a_cell": 5, "some_with_other_sites_or_bonds (which needn't be the next lowest)": [{"r²SCAN+rVV10_energy_above_this_one_eV_a_cell": 4.97, "added_atoms": "7 H bonded to 1 F; 6 H bonded to 1 O; 5 F bonded to 1 H; 3 F bonded to 1 H and 1 Zn; 2 F bonded to 1 Ga; 1 F bonded to 1 Ga and 1 H; 1 F bonded to 1 Ga and 1 Zn; 1 F bonded to 1 In; 1 F bonded to 2 Zn; 1 H bonded to 2 F. Broken bonds of the surface's own: 0."}]}, "structure": {"about": "Relaxed in r²SCAN+rVV10, in Cartesian Å, and without its 30 deepest atoms.", "cell": [[10.829, 0.0, 0.0], [0.318, 10.751, 0.0], [0.0, 0.0, 31.0]], "added": ["F 3.01 4.23 15.27", "H 2.05 2.72 14.82", "H 5.72 6.03 14.45", "H 10.69 1.56 14.10", "F 7.77 6.62 13.91", "H 10.36 6.88 13.69", "H 9.25 2.06 13.66", "H 2.16 1.71 13.62", "H 5.21 7.18 13.58", "F 2.15 7.20 13.58", "H 1.09 3.69 13.37", "F 8.37 3.36 13.08", "F 0.84 9.73 12.97", "F 8.30 9.90 12.71", "H 3.24 8.76 12.61", "H 3.87 2.93 12.51", "F 5.69 8.48 12.50", "F 3.20 1.08 12.36", "H 4.86 0.54 11.94", "F 6.50 5.67 11.86", "F 4.03 6.24 11.57", "F 8.98 1.72 11.21", "F 0.49 0.89 11.12", "H 9.52 8.56 11.01", "F 0.51 3.64 10.71", "F 8.04 10.54 10.17", "H 4.08 2.97 9.60", "H 6.07 10.02 8.64"], "others": ["O 4.90 6.47 14.19", "O 1.52 2.23 14.15", "O 9.79 1.26 13.84", "In 3.07 5.37 13.64", "O 1.09 4.66 13.16", "O 10.25 6.93 12.73", "O 4.08 3.88 12.50", "Zn 10.07 10.69 12.36", "Ga 8.31 6.55 12.23", "Zn 1.07 8.00 11.96", "Ga 10.95 5.25 11.71", "O 2.96 8.84 11.69", "O 5.70 0.35 11.49", "Ga 6.94 9.45 11.46", "O 9.13 5.16 11.28", "Ga 8.23 3.52 11.26", "Zn 2.51 10.67 11.25", "Ga 5.15 4.58 11.18", "O 8.05 7.87 10.99", "O 6.46 3.26 10.86", "O 10.37 9.07 10.84", "O 1.21 6.35 10.74", "Zn 4.33 8.04 10.58", "O 5.93 8.80 9.85", "In 6.28 1.48 9.81", "O 4.13 1.98 9.67", "In 10.46 2.05 9.55", "O 4.25 4.60 9.53", "O 8.82 3.32 9.34", "O 2.57 10.40 9.30", "In 2.37 5.64 9.23", "Ga 7.19 7.59 9.22", "O 7.13 5.74 9.12", "Ga 10.23 9.30 9.03", "O 3.36 7.47 8.93", "Ga 2.75 1.27 8.66", "Ga 8.68 4.96 8.51", "O 9.94 0.29 8.48", "O 1.35 2.43 8.39", "O 8.79 8.30 8.28", "Zn 5.73 4.60 8.23", "O 10.40 5.48 8.17", "O 6.56 10.73 8.12", "Zn 2.42 8.98 7.97", "O 6.47 2.80 7.96", "O 0.58 8.48 7.87", "O 6.29 7.77 7.38", "Zn 4.38 7.15 7.38", "O 2.18 5.18 7.18", "O 3.68 0.93 7.12", "In 0.57 3.85 6.89", "In 10.23 7.10 6.84", "In 7.68 9.35 6.78", "Zn 8.08 2.97 6.75", "O 9.91 2.41 6.73", "Ga 10.22 0.60 6.68", "O 8.09 4.94 6.62", "In 5.63 1.43 6.60", "O 4.99 5.46 6.58", "O 3.44 8.63 6.24", "O 0.99 0.13 5.88", "O 9.25 10.39 5.79", "In 6.73 6.31 5.65"]}, "run_times": ["r²SCAN+rVV10 relaxation of the starting surface in our DFT code, with other functionals' single points (93 atoms): 1,005 s on 16 vCPUs (Intel Xeon).", "r²SCAN+rVV10 relaxations of a gas in our DFT code, with other functionals' single points, 5 runs (2 to 4 atoms): 88 to 1,851 s each on 8 vCPUs (AMD EPYC, Intel Xeon).", "relaxations with the treatment undone, on the learned potential PET-MAD-S (1.6): 67 s on 16 vCPUs (Intel Xeon).", "HSE06 single points in our DFT code, from r²SCAN+rVV10's states (93 atoms): 36 s on one H200.", "basin hopping on the learned potentials PET-MAD-XS and PET-MAD-S (1.6), 3 runs (121 atoms): 2,623 to 2,970 s each on 16 vCPUs (AMD EPYC, Intel Xeon).", "random changes to structures, with no calculation: 7 s on 4 vCPUs (Intel Xeon).", "relaxations with a learned potential, and not DFT, 5 runs (121 atoms): 2 to 21 s each on one shared H100.", "r²SCAN+rVV10 relaxations of a coverage's candidates in our DFT code, with other functionals' single points (121 atoms): 6,005 s on 16 vCPUs (Intel Xeon).", "r²SCAN+rVV10 relaxations of the surfaces that products leave behind, in our DFT code, with other functionals' single points (117 atoms): 7,198 s on 16 vCPUs (Intel Xeon Platinum 8259CL).", "HSE06 single points in our DFT code, from r²SCAN+rVV10's states (118 atoms): 3,934 s on 32 vCPUs (Intel Xeon)."]}